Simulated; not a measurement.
{"formula": "NiRh2Pt5", "space_group": "Fmmm", "property": "Bader charges", "method": {"name": "r²SCAN, with Bader's analysis of the density", "program": "our DFT code", "known_error": "In our tests on over 100 crystals, our DFT code's and VASP's mean charges of an element differed by 0.01 e in the median, and by about 0.3 e at most, in perchlorates, where our DFT code's match a calculation with all the electrons."}, "notes": ["Sites are numbered by element in the order of the structure's list, and are given only where an element's atoms differ by 0.05 e or more.", "A Bader charge is not an oxidation state: in a salt it's usually smaller, and in an alloy it also counts how the atoms share the space.", "Our own script averages the atoms' charges, and gives any maximum of the density on a bond between two like atoms of a non-metal or metalloid to those atoms.", "Electrons between the atoms, as in an electride, count as an atom's unless the density has a maximum there.", "The values leave out spin–orbit coupling.", "The remaining notes are on the crystal's structure and ground state.", "The magnetic orders were compared without spin–orbit coupling, which is strong on Rh, and can change which is lowest.", "r²SCAN can give a metal moments that are too large, or that the real one lacks, and can choose the wrong order."], "structure": {"cell": {"a": 5.457, "b": 7.785, "c": 10.944}, "sites": [["Ni", "4a", 0, 0, 0], ["Rh", "8i", 0, 0, 0.2494], ["Pt", "4b", 0, 0, 0.5], ["Pt", "16j", 0.25, 0.25, 0.1248]], "relaxed_in": "r²SCAN", "starting_structure": "a calculated one from the Alexandria database"}, "values": {"mean_charges_e": {"Ni": 0.51, "Rh": 0.23, "Pt": -0.19}, "charges_of_unlike_sites_e": {"Pt1": -0.14, "Pt2": -0.2}, "mean_basin_volumes_Å3": {"Ni": 10.2, "Rh": 13.5, "Pt": 15.8}}, "ground_state": {"method": "r²SCAN", "program": "our DFT code", "energy_above_hull_meV_per_atom": 16, "magnetic_order": "ferromagnetic"}, "run_times": {"this_property": ["Our DFT code, r²SCAN single point with Bader charges (8 atoms, 972 k-points, spin-polarised): 53 s on 16 vCPUs (AMD EPYC)."]}}